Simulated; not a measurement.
{"formula": "CaTh(PO4)2", "space_group": "P-1", "property": "band gap", "method": {"name": "HSE06, without phonons or spin–orbit coupling, but for the values that name the coupling", "program": "dft"}, "notes": ["The change that spin–orbit coupling makes to the gap is from HSE06 made self-consistent with it.", "Coordinates of k are in the reciprocal axes of the conventional cell."], "values": {"band_gap_eV": 6.97, "gap_type": "direct", "valence_top_at": "zone-boundary point k = (0.5, 0, 0.5)", "conduction_bottom_at": "zone-boundary point k = (0.5, 0, 0.5)", "least_direct_gap_eV": 6.97, "band_gap_with_spin_orbit_eV": 7.0, "least_direct_gap_with_spin_orbit_eV": 7.0}, "structure": {"cell": {"a": 6.39, "b": 6.667, "c": 6.939, "alpha": 88.6, "beta": 88.4, "gamma": 76.78}, "sites": [["Ca", "2i", 0.0848, 0.2137, 0.1506], ["Th", "2i", 0.3829, 0.2741, 0.6713], ["P", "2i", 0.12, 0.6978, 0.3388], ["P", "2i", 0.3919, 0.8014, 0.8305], ["O", "2i", 0.0047, 0.6126, 0.1777], ["O", "2i", 0.0556, 0.2392, 0.5035], ["O", "2i", 0.2066, 0.9863, 0.8761], ["O", "2i", 0.2292, 0.8706, 0.2724], ["O", "2i", 0.293, 0.6177, 0.7974], ["O", "2i", 0.3151, 0.5321, 0.4102], ["O", "2i", 0.4344, 0.2487, 0.0162], ["O", "2i", 0.4992, 0.127, 0.354]], "relaxed_in": "r²SCAN", "starting_structure": "a calculated one from the Alexandria database"}, "ground_state": {"method": "r²SCAN", "program": "dft", "energy_above_hull_meV_per_atom": 0, "band_gap_eV": 5.34, "band_gap_with_spin_orbit_eV": 5.3, "magnetic_order": "none"}, "notes_on_the_results": {"notes": ["The valence bands are as high at the zone-boundary point k = (0.5, 0.5, 0), to within 0.01 eV."], "on_the_method": {"known_error": "In our tests on 19 crystals other than halides to which it gave over 6 eV, HSE06 missed the measured gap, mostly an edge of absorption, by 0.65 eV on average, and was usually too narrow."}}, "run_times": {"this_property": ["HSE06 single point with band energies, 2 runs (24 atoms): 17 s (12 k-points, bands at 3 k-points) and 31 s (3×3×3 k-mesh, bands at 9 k-points) on 16 vCPUs (Intel Xeon).", "HSE06+SOC single point with band energies (24 atoms, 12 k-points, bands at 3 k-points): 3.0 min on 16 vCPUs (Intel Xeon).", "Together these used 61 vCPU-minutes."]}}